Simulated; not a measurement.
{"subject": "a clean grain boundary", "material": "Hf (hcp)", "boundary": "(11-27)[1-100] symmetric tilt boundary", "method": "Plane-wave PAW DFT in our DFT code, at 0 K, without vibrations or spin–orbit coupling. The cell is a periodic bicrystal of 74 atoms, with two equivalent boundaries about 12 Å apart. r²SCAN relaxed its atoms (to 0.01 eV/Å, from a shaken start in place of the program's test for saddles) and its third vector, with the other two held at r²SCAN's bulk lattice. The boundary's energy is the bicrystal's excess over the perfect crystal, on the same k-points in the plane. The work of separation is the energy to part one boundary into two faces in the same repeat, so it has no plastic work and no larger reconstruction. The faces are as the cut leaves them, and may keep part of the boundary. r²SCAN relaxed the faces on a coarser mesh, and their energy is on the bicrystal's. The values in PBEsol and RPBE are single points on r²SCAN's structures, scaled evenly to each method's own bulk volume. The bicrystal's mesh has 54 k-points, a Gaussian smearing of 0.15 eV is extrapolated to none, and the smooth cutoff's middle is 450 eV in r²SCAN, 450 eV in PBEsol and 450 eV in RPBE. The search for lower electronic states was on for these energies.", "search": "Potentials only proposed the structures. 1,239 trials, many with annealing, varied the grains' slide and the boundary's number of atoms, in repeats of up to 2 coincidence cells. Most ran on the learned potential NEP89, and the learned potential PET-MAD ranked the best. The first two searches, which were independent, ended on the same energy. r²SCAN relaxed 5 candidates, and this is the lowest that ended soundly, or the simplest within 0.003 J/m² plus 0.7% of it. The cut is the weakest that the potential found among 67 flat and wavy ones, with the two weakest compared in r²SCAN.", "lab_check": "This sort missed its lab check, of clean boundaries in metals. The median of three of our higher-energy boundaries stood for a polycrystal. The energies were measured hot, and ours are at 0 K. Works of separation are unchecked.", "our_tests": "These are of samples from all our crystals. Of 62 boundaries searched again, about three times as long and from other seeds, 4 fell by 3 to 5% in energy and no other by over 1%. In 30, grains 1.7 times as thick changed the energy by 1.3% on average (at most 6.5%), and the excess volume by 0.03 Å (10% of its mean). Relaxing 13 again, with no symmetry and the program's own tolerances and test for saddles, left 12 within 0.5%, while one grain of the other transformed. On six, VASP's r²SCAN was within 3% of our DFT code's in the work of separation, and in the energy within 4%, or 0.003 J/m² for a twin of 0.02.", "doubts": ["Some of these results are doubtful; see the notes after them."], "geometry": {"relation": "The upper grain is the lower one turned by 180° about the boundary's normal.", "disorientation_deg": 49, "lower_grain's_directions": {"x": "[1-100]", "y": "[7 7 -14 -6]"}, "r²SCAN_lattice_constants_A": [3.198, 3.198, 5.047], "in_series": ["symmetric tilt about [1-100], at 49° (the tilt angle, which is 0° on (0001))"]}, "boundary_energy_J_m2": {"r²SCAN": 0.978, "PBEsol": 0.907, "RPBE": 0.897}, "work_of_separation_J_m2": {"r²SCAN": 3.32, "PBEsol": 3.37, "RPBE": 2.74}, "agreement": "The methods agree on the sign of the boundary's energy, and span 8% of r²SCAN's value. The methods agree on the sign of the work of separation, and span 19% of r²SCAN's value.", "r²SCAN_plain_faces": {"about": "r²SCAN relaxed the perfect crystal's slab, 14 Å thick or more and in its smallest repeat, at the flat cut on this plane that the potential found weakest. Where the grains' planes differ, it's the mean of their two slabs. The work to those faces is the work of that cleaving less the boundary's energy.", "work_of_cleaving_the_perfect_crystal_J_m2": 4.3, "work_of_separation_to_those_faces_J_m2": 3.32}, "r²SCAN_form": {"about": "A bond joins atoms within 3.84 Å. An atom is disturbed if its nearest shells, of twelve or more atoms, lie, as a root mean square, over a tenth of the shortest bond from their places in either grain. A hole's radius is the distance from its middle to the nearest nucleus. Counts are for one boundary.", "excess_volume_A3_per_A2": 0.14, "repeat_in_coincidence_cells": 1, "repeat's_area_A2": 68.0, "the_boundary's_plane_is": "a mirror", "disturbed_atoms_per_nm2": 25.0, "net_bonds_missing_per_nm2": 2.9, "bonds_cut_in_separation_per_nm2": 39.7, "shortest_distances_A": {"bicrystal": {"Hf–Hf": 2.76}, "bulk": {"Hf–Hf": 3.13}}, "roomiest_hole's_radius_A": {"bicrystal": 2.35, "bulk": 2.24}}, "r²SCAN_sites": {"about": "The 12 most disturbed of the boundary's unlike sites, and then the bulk's.", "columns": ["element", "height_over_the_boundary_A", "in_each_repeat", "bonds", "shortest_bond_A", "mean_bond_A", "voronoi_volume_A3"], "rows": [["Hf", 0.0, 1, 9, 2.78, 3.01, 21.4], ["Hf", 0.0, 1, 15, 3.15, 3.44, 26.2], ["Hf", 0.0, 1, 10, 2.91, 3.04, 21.5], ["Hf", 0.0, 1, 14, 3.02, 3.33, 24.7], ["Hf", 0.0, 1, 12, 3.09, 3.17, 22.4], ["Hf", 1.49, 2, 11, 2.97, 3.16, 22.9], ["Hf", 1.38, 2, 11, 2.76, 3.1, 21.4], ["Hf", 1.71, 2, 12, 2.95, 3.21, 23.0], ["Hf", 1.79, 2, 12, 2.98, 3.25, 24.3], ["Hf", 2.52, 2, 12, 2.78, 3.18, 21.9], ["Hf", 2.94, 2, 12, 3.03, 3.2, 22.9], ["Hf", 3.56, 2, 12, 2.97, 3.2, 22.8], ["Hf", "bulk", null, 12, 3.13, 3.16, 22.4]]}, "r²SCAN_other_forms": [{"repeat_in_coincidence_cells": 1, "boundary_energy_J_m2": 1.046, "excess_volume_A3_per_A2": 0.12}, {"repeat_in_coincidence_cells": 2, "boundary_energy_J_m2": 1.07, "excess_volume_A3_per_A2": 0.18}], "r²SCAN_structure": {"about": "The relaxed bicrystal, in Cartesian Å. One boundary lies at z = 12.30, and the other at about 0.", "cell": [[5.54, 0.0, 0.0], [-2.77, 12.28, 0.0], [0.0, 0.0, 24.596]], "atoms": ["Hf 1.05 6.40 0.00", "Hf 1.65 1.16 0.00", "Hf 3.68 8.03 0.00", "Hf 4.57 2.67 0.00", "Hf 0.89 9.55 0.00", "Hf 1.81 3.82 1.38", "Hf -1.82 10.77 1.49", "Hf -1.15 5.44 1.71", "Hf 3.76 0.05 1.79", "Hf 1.96 7.13 2.52", "Hf 0.90 1.42 2.80", "Hf -0.82 8.30 2.94", "Hf 3.79 2.92 3.35", "Hf 1.76 9.94 3.56", "Hf 0.88 4.54 4.08", "Hf -0.87 11.34 4.41", "Hf 3.70 5.86 4.71", "Hf 4.59 0.45 4.93", "Hf 0.95 7.43 5.33", "Hf 1.80 2.00 5.69", "Hf -1.86 8.86 5.93", "Hf 4.63 3.42 6.37", "Hf 0.97 10.28 6.61", "Hf 1.82 4.85 6.97", "Hf -1.82 11.83 7.37", "Hf -0.93 6.42 7.59", "Hf 3.64 0.94 7.89", "Hf 1.89 7.74 8.22", "Hf 1.01 2.34 8.74", "Hf -1.02 9.36 8.95", "Hf 3.59 3.98 9.35", "Hf 1.87 10.86 9.50", "Hf 0.81 5.15 9.77", "Hf -0.99 12.23 10.51", "Hf 3.92 6.84 10.59", "Hf 4.59 1.51 10.81", "Hf 0.96 8.46 10.92", "Hf 1.88 2.73 12.30", "Hf 1.72 5.88 12.30", "Hf 1.12 11.12 12.30", "Hf -0.91 4.25 12.30", "Hf -1.80 9.61 12.30", "Hf 0.96 8.46 13.68", "Hf 4.59 1.51 13.79", "Hf 3.92 6.84 14.01", "Hf -0.99 12.23 14.08", "Hf 0.81 5.15 14.82", "Hf 1.87 10.86 15.10", "Hf 3.59 3.98 15.24", "Hf -1.02 9.36 15.64", "Hf 1.01 2.34 15.86", "Hf 1.89 7.74 16.37", "Hf 3.64 0.94 16.71", "Hf -0.93 6.42 17.01", "Hf -1.82 11.83 17.23", "Hf 1.82 4.85 17.62", "Hf 0.97 10.28 17.99", "Hf 4.63 3.42 18.23", "Hf -1.86 8.86 18.67", "Hf 1.80 2.00 18.91", "Hf 0.95 7.43 19.27", "Hf 4.59 0.45 19.66", "Hf 3.70 5.86 19.89", "Hf -0.87 11.34 20.18", "Hf 0.88 4.54 20.52", "Hf 1.76 9.94 21.04", "Hf 3.79 2.92 21.25", "Hf -0.82 8.30 21.65", "Hf 0.90 1.42 21.80", "Hf 1.96 7.13 22.07", "Hf 3.76 0.05 22.81", "Hf -1.15 5.44 22.89", "Hf -1.82 10.77 23.10", "Hf 1.81 3.82 23.22"]}, "notes_on_the_results": {"doubts": ["The grains are distorted even in their middles (an atom's neighbours lie up to 0.15 Å from their places), so the two boundaries interact. ", "Its other forms may differ from it only in their grains' thickness.", "In r²SCAN the cleaved cell is spin-polarised."]}, "run_times": ["search for the boundary's low forms, on the learned potential NEP89 (in LAMMPS) and the learned potential PET-MAD, 2 runs: 347 to 353 s each on 16 vCPUs (Intel Xeon).", "r²SCAN relaxation of the bulk, in our DFT code (2 atoms): 24 s on 16 vCPUs (AMD EPYC).", "r²SCAN relaxation of one form of the boundary, with single points of it and of the perfect crystal, in our DFT code, 3 runs (74 to 80 atoms): 1,015 to 2,184 s each on 16 vCPUs (AMD EPYC, Intel Xeon).", "r²SCAN relaxation of one form of the boundary, with single points of it and of the perfect crystal, in our DFT code (154 atoms): 970 s on 32 vCPUs (AMD EPYC).", "r²SCAN relaxation of one form of the boundary, with single points of it and of the perfect crystal, in our DFT code (154 atoms): 47 s on one H100.", "r²SCAN single points of the bicrystal and the perfect crystal, in our DFT code, 3 runs (74 to 154 atoms): 81 to 139 s each on one H100.", "search for the weakest cut, on the learned potential PET-MAD (74 atoms): 51 s on 16 vCPUs (Intel Xeon).", "r²SCAN relaxation and single point of the cleaved cell, in our DFT code, 3 runs (44 to 74 atoms): 151 to 628 s each on one H100.", "PBEsol relaxation of the bulk, in our DFT code (2 atoms): 19 s on 16 vCPUs (AMD EPYC).", "PBEsol single points of the bicrystal and the perfect crystal, in our DFT code (74 atoms): 57 s on one H100.", "PBEsol single point of the cleaved cell, in our DFT code (74 atoms): 72 s on one H100.", "RPBE relaxation of the bulk, in our DFT code (2 atoms): 31 s on 16 vCPUs (Intel Xeon).", "RPBE single points of the bicrystal and the perfect crystal, in our DFT code (74 atoms): 48 s on one H100.", "RPBE single point of the cleaved cell, in our DFT code (74 atoms): 68 s on one H100.", "search for the perfect crystal's weakest flat cut, on the learned potential PET-MAD (44 atoms): 27 s on 8 vCPUs (AMD EPYC)."]}